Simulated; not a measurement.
{"formula": "Sn0.762W0.238S2", "space_group": "P-3m1", "property": "random alloy", "of": {"alloy": "Sn1-xWxS2", "x": 0.238}, "method": {"name": "r²SCAN+rVV10 on a special quasirandom cell of 63 atoms, at 0 K and without the entropy of mixing", "program": "The DFT code, and icet 4.0 for the arrangement", "known_error": "We have no test on such alloys, and in our tests on eight alloys of two metals, the mixing energy missed the measured or fitted one by 17 meV per atom on average, and by 48 in Cu–Au."}, "notes": ["In our tests on metals, r²SCAN made strong magnets' moments 14% too large on average, and gave moments to many that have no magnetic order, which can also shift a mixing energy.", "Without a U, r²SCAN's gap in a compound with moments on an open d shell can be several times too narrow, or missing.", "Spin–orbit coupling is left out, though it is strong on W, and can change or remove the moments, and with them the order and any gap.", "The distances are means over each shared site's 6 nearest atoms.", "The formation energy is relative to grey Sn, bcc W and orthorhombic S₈."], "caution": "Some of these results are doubtful; see the notes after them.", "structure": {"cell": {"a": 3.629, "c": 5.881}, "sites": [[{"Sn": 0.762, "W": 0.238}, "1a", 0, 0, 0], ["S", "2d", "1/3", "2/3", 0.2442]], "relaxed_in": "r²SCAN+rVV10", "starting_structure": "one between the relaxed SnS2 and WS2, both begun in the structure of SnS2, which is a measured one from the Crystallography Open Database"}, "values": {"mixing_energy_meV_per_atom": 27.1, "interaction_parameter_eV_per_shared_site": 0.448, "formation_energy_eV_per_atom": -0.513, "net_spin_moment_μB_per_atom": 0.01, "mean_sizes_of_spin_moments_in_atomic_spheres_μB": {"W": 0.12}, "density_g_per_cm3": 4.91, "volume_Å3_per_atom": 22.36, "volume_above_vegards_law_percent": 2.4, "mean_nearest_neighbour_distances_Å": {"Sn–S": 2.58, "W–S": 2.45}}, "ground_state": {"method": "r²SCAN+rVV10", "program": "dft", "energy_above_hull_meV_per_atom": 102}, "notes_on_the_results": {"notes": ["The cell has no gap in r²SCAN+rVV10, so HSE06 wasn't run.", "By a learned potential, WS2 would distort in this structure and gain 102 meV per atom. Its energy and volume leave that out, while the alloy's cell was free to distort, so the mixing energy may be too low, and the departure from Vegard's law may be the distortion's.", "Among measured and predicted phases the hull is of SnS2 (P-3m1) and WS2 (P6_3/mmc), and lies 75 meV per atom below the end members in this structure, from which the mixing energy is taken.", "The mixing energy takes the end members on the cell's own k-points, and would be 27.1 meV per atom with them on their usual meshes. In our tests on small cells of metals, the k-points left errors of up to 4 meV per atom in the mixing energy.", "Neither end member was found to have moments, and the cell was started with parallel spins on W. Another cell, which was started without spin, gave a mixing energy of 27.9 meV per atom, at x = 0.238. No other start was tried, so a lower state may exist.", "Two W atoms in the cell lie only 2.86 Å apart, against 3.51 for the nearest two of Sn, so its values may be those of bonded pairs.", "The structure is the supercell's average, in SnS2's symmetry, and the atoms lie up to 0.44 Å from its sites. A learned potential took the relaxation's first steps, and DFT finished it."]}, "run_times": {"this_property": ["The learned potential PET-MAD, first guess at the structure, which DFT may not use, 2 runs (3 atoms): 9 to 13 s each on 4 vCPUs (Intel Xeon).", "r²SCAN+rVV10 single point, 2 runs (3 atoms): 8 s (108 k-points) and 10 s (144 k-points, spin-polarised) on 4 vCPUs (AMD EPYC 7R43).", "r²SCAN+rVV10 relaxation, 2 runs (3 atoms): 5 s (144 k-points, 7 steps) and 12 s (700 k-points, 4 steps) on 4 vCPUs (Intel Xeon).", "r²SCAN+rVV10 single point with band energies, 3 runs (3 atoms, 196 k-points): from 3 s (bands at 15 k-points) to 5 s (bands at 127 k-points) on 4 vCPUs (Intel Xeon 6975P-C), summing to 12 s.", "r²SCAN+rVV10+SOC single point with band energies (3 atoms, 108 k-points, bands at 12 k-points): 4 s on 4 vCPUs (Intel Xeon 6975P-C).", "r²SCAN+rVV10 single point, 10 runs: from 6 s (3 atoms, 196 k-points, spin-polarised) to 30 s (3 atoms, 1,680 k-points) on 4 vCPUs (Intel Xeon), summing to 1.9 min.", "r²SCAN+rVV10 single point, 4 runs: from 5 s (6 atoms, 432 k-points, spin-polarised, light settings) to 7.8 min (63 atoms, 80 k-points, spin-polarised) on 16 vCPUs (Intel Xeon), summing to 13 min.", "r²SCAN+rVV10 relaxation, 4 runs (3 atoms): from 9 s (375 k-points, 6 steps) to 19 s (240 k-points, spin-polarised, 12 steps) on 4 vCPUs (Intel Xeon), summing to 57 s.", "r²SCAN+rVV10 relaxation, 3 runs (6 steps): from 11 s (3 atoms, 4,356 k-points) to 8.8 min (63 atoms, 36 k-points) on 16 vCPUs (Intel Xeon), summing to 16 min.", "r²SCAN+rVV10 single point with band energies (3 atoms, 972 k-points, bands at 452 k-points): 13 s on 4 vCPUs (Intel Xeon).", "The learned potential PET-OMat, relaxations of the shaken end members, with the choice of their supercell (63 atoms): 35 s on 4 vCPUs (Intel Xeon).", "icet and the learned potential PET-OMat, search for a special quasirandom structure, and its relaxation to start DFT from (63 atoms): 34 s on 4 vCPUs (Intel Xeon).", "r²SCAN+rVV10 relaxation, unconverged, 3 runs (63 atoms, 36 k-points, 6 steps): from 5.6 min to 19 min (spin-polarised) on 16 vCPUs (Intel Xeon), summing to 39 min.", "Together these used 18 vCPU-hours.", "Of these, the runs added for a random alloy's supercell (methods run: a learned potential, r²SCAN+rVV10) used 18 vCPU-hours.", "A calculation may also rest on runs that weren't added for it.", "Its runs, timed or not, include those on its pure end members."]}}